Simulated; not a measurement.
{"formula": "Rb2KHoF6", "space_group": "Fm-3m", "property": "elastic stiffness", "method": {"name": "r²SCAN, from the stresses under strains of about 1% with the atoms relaxed, at 0 K", "program": "our DFT code", "known_error": "In our tests of r²SCAN on semiconductors and insulators without moments, the bulk modulus was typically 6% from the measured one (167 crystals), and the shear modulus 4%, mostly too high (57)."}, "notes": ["The constants are the independent ones, in Voigt's notation.", "With 4f held in the core, any softening from those electrons' order or their response to a strain is left out. In our tests on 19 such crystals of trivalent lanthanides, eight of them elements, the bulk modulus was typically 4% from the measured one.", "The remaining notes are on the crystal's structure and ground state.", "Ho is calculated as trivalent, with its 4f electrons held in the core, so their moment and levels are left out. Its PAW file is pslibrary's, regenerated with an added f projector that was set by agreement with VASP.", "The gap in r²SCAN is usually too narrow, but the 4f levels that are left out, above all Pr's and Tb's, can really lie inside a wide gap, and make the real one narrower still."], "caution": "Some of these results are doubtful; see the notes after them.", "structure": {"cell": {"a": 9.293}, "sites": [["Rb", "8c", 0.25, 0.25, 0.25], ["K", "4a", 0, 0, 0], ["Ho", "4b", 0.5, 0.5, 0.5], ["F", "24e", 0.2694, 0, 0]], "relaxed_in": "r²SCAN", "starting_structure": "a calculated one from the Open Quantum Materials Database"}, "values": {"bulk_modulus_GPa": null, "shear_modulus_GPa": null, "young_modulus_GPa": null, "poisson_ratio": null, "elastically_stable": null, "elastic_constants_GPa": {"C11": 79.3, "C12": 8.9, "C44": 0.2}, "density_g_per_cm3": 4.05}, "ground_state": {"method": "r²SCAN", "program": "our DFT code", "energy_above_hull_meV_per_atom": 29, "magnetic_order_without_4f_moments": "none"}, "notes_on_the_results": {"notes": ["Hill's mean would give a bulk modulus of 32.4 GPa and a shear modulus of 7.3 GPa. Those may be far off, and don't count as results, since the strain ε₆ costs too little to tell whether the crystal is mechanically stable.", "The remaining notes are on the crystal's structure and ground state.", "The crystal lies 29 meV per atom above another structure of this formula, one built by analogy with a form of Rb₂KYF₆, in space group P2_1/c."]}, "run_times": {"this_property": ["Our DFT code, r²SCAN relaxation in a fixed cell for the elastic constants, 2 runs (10 atoms, 5×5×5 k-mesh, 6 steps): 12 to 14 s each on 16 vCPUs (AMD EPYC).", "Our DFT code, r²SCAN relaxation in a fixed cell for the elastic constants (10 atoms, 5×5×5 k-mesh, 1 step): 7 s on 4 vCPUs (AMD EPYC).", "Together these used 7.4 vCPU-minutes."]}}